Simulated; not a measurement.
{"formula": "Ni2Se2BrCl", "space_group": "Pmm2", "property": "relaxed structure and formation energy", "method": {"name": "r²SCAN+rVV10", "program": "dft", "known_error": "On layered crystals in our tests, it missed measured formation enthalpies by 0.08 eV per atom and volumes by 1.9% on average. Its competing phases and elements may have used any of our builds. Put on one zero, their energies agreed within 0.13 meV per atom in nine of ten, but about one magnetic run in fifty ended in another state."}, "notes": ["A learned potential took the relaxation's first steps, and DFT finished it. No distortion of lower symmetry was looked for, except any that an order of spins or orbitals brings, so the crystal may be unstable against one.", "The hull is built from a list of measured and predicted phases of these elements, in the same method. Most of those were relaxed by a learned potential and then loosely by DFT, which in a few left the potential's cell as it was.", "In our tests the cohesive energies of 22 transition metals missed by 0.4 eV per atom on average, and a compound carries its elements' errors in proportion.", "The states at the Fermi level are averaged over about 0.1 eV.", "A label such as Ni1 counts that element's sites, in the structure's order.", "Our list of phases has no other structure of this formula, so none was compared.", "Without a U, r²SCAN+rVV10 can turn an insulating oxide or halide with moments into a metal.", "r²SCAN+rVV10 can give a metal moments that are too large, or that the real one lacks, and can choose the wrong order."], "values": {"formation_energy_eV_per_atom": -0.52, "energy_above_hull_meV_per_atom": 109, "cohesive_energy_eV_per_atom": 3.52, "band_gap_eV": 0.0, "states_at_fermi_level_per_eV_per_atom": 0.35, "unenhanced_sommerfeld_coefficient_mJ_per_K2_per_mol_of_atoms": 0.83, "density_g_per_cm3": 5.37, "volume_Å3_per_atom": 20.12, "magnetic_order": "antiferromagnetic", "kind_of_order_is_decided_in_this_method": true, "net_moment_μB_per_formula_unit": 0.0, "dimensions_of_bonding": 2, "is_polar": true, "nearest_neighbours_Å": {"Ni–Cl": 2.28, "Ni–Se": 2.34, "Ni–Br": 2.39}, "neighbours": {"Ni1": "2 Cl at 2.28 Å and 4 Se (2 at 2.34 and 2 at 2.55 Å) [NiCl₂Se₄ octahedron, angles 86 to 96°]", "Ni2": "4 Se (2 at 2.34 and 2 at 2.55 Å) and 2 Br at 2.39 Å [NiSe₄Br₂ octahedron, angles 87 to 94°]", "Se1": "4 Ni (2 at 2.34 and 2 at 2.55 Å)", "Se2": "4 Ni (2 at 2.34 and 2 at 2.55 Å)", "Br": "2 Ni at 2.39 Å (90° apart)", "Cl": "2 Ni at 2.28 Å (96° apart)"}, "shortest_distances_of_other_pairs_Å": {"Ni–Ni": 3.37}, "lowest_mixture_of_other_formulas": [{"formula": "NiSe2", "space_group": "Pa-3", "share_of_atoms": 0.5, "formation_energy_eV_per_atom": -0.346, "structure_is_from": "the Materials Project"}, {"formula": "NiBr2", "space_group": "R-3m", "share_of_atoms": 0.25, "formation_energy_eV_per_atom": -0.695, "structure_is_from": "the Materials Project"}, {"formula": "NiCl2", "space_group": "R-3m", "share_of_atoms": 0.25, "formation_energy_eV_per_atom": -1.129, "structure_is_from": "the Materials Project"}], "energy_above_that_mixture_meV_per_atom": 109}, "structure": {"cell": {"a": 3.371, "b": 5.071, "c": 7.061}, "sites": [["Ni", "1a", 0, 0, 0], ["Ni", "1d", 0.5, 0.5, 0.2609], ["Se", "1b", 0, 0.5, 0.0317], ["Se", "1c", 0.5, 0, 0.2296], ["Br", "1b", 0, 0.5, 0.5002], ["Cl", "1c", 0.5, 0, 0.7835]], "relaxed_in": "r²SCAN+rVV10", "before_relaxation": {"source": "a calculated one, made by putting other elements into a structure from the Materials Project or the Crystallography Open Database and relaxing it with the learned potential PET-OMat", "space_group": "Pmm2", "cell": {"a": 3.411, "b": 5.073, "c": 8.236}, "sites": [["Ni", "1a", 0, 0, 0], ["Ni", "1d", 0.5, 0.5, 0.2411], ["Se", "1b", 0, 0.5, 0.0464], ["Se", "1c", 0.5, 0, 0.1952], ["Br", "1b", 0, 0.5, 0.447], ["Cl", "1c", 0.5, 0, 0.8142]]}}, "notes_on_the_results": {"notes": ["Through its 4 Se and 2 Cl, Ni1 shares edges with 6 Ni, and corners with 2 Ni (Ni–Se–Ni 170°). Through its 4 Se and 2 Br, Ni2 shares edges with 6 Ni, and corners with 2 Ni (Ni–Se–Ni 170°).", "The strongest bonds, judged by their lengths, form layers, and the shortest contact between those is Br–Cl at 3.64 Å.", "The formation energy is relative to ferromagnetic fcc Ni, trigonal Se, solid Br₂ and Cl₂ molecules."]}, "run_times": {"relaxation_and_ground_state": ["r²SCAN+rVV10 single point, 14 runs (6 atoms): from 6 s (280 k-points, light settings) to 29 s (280 k-points, spin-polarised, light settings) on 4 vCPUs (AMD EPYC), summing to 3.7 min.", "r²SCAN+rVV10 single point, 12 runs (spin-polarised, light settings): from 10 s (12 atoms, 120 k-points) to 36 s (12 atoms, 144 k-points) on 16 vCPUs, summing to 2.9 min.", "r²SCAN+rVV10 relaxation, 8 runs (spin-polarised): from 21 s (6 atoms, 320 k-points, 6 steps) to 60 s (6 atoms, 768 k-points, 5 steps) on 16 vCPUs, summing to 5.6 min.", "r²SCAN+rVV10 single point with band energies (12 atoms, 384 k-points, bands at 303 k-points, spin-polarised): 77 s on 16 vCPUs (AMD EPYC).", "Together these used 2.8 vCPU-hours."]}}